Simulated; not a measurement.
{"step": "C–H + H in a bond of the channel → bare C + H₂, in a cell of charge +1", "site": "a dangling bond on C, backed by three Si (a C adatom over a second-layer C)", "place": "0.5 Å into the amorphous SiO₂ from interface 1, the Si face, (0001), of 4H-SiC under nitrided SiO₂", "stack": "nitrided SiO₂ on the polar faces of 4H-SiC", "series": ["H that takes the H off one passivated site (at H182, a dangling bond on C, backed by three Si (a C adatom over a second-layer C)) in a stack of nitrided SiO₂ on the polar faces of 4H-SiC, by that H", "the step X–H + H in a bond of the channel → bare X + H₂, in a cell of charge +1 (X is the site's own atom), at the dangling bonds in a stack of nitrided SiO₂ on the polar faces of 4H-SiC"], "model": "The clean cell has 283 atoms and is 11.1 × 11.1 Å in the plane. It repeats 15 Å of 4H-SiC and 12 Å of amorphous SiO₂, with no vacuum. In the plane the 4H-SiC has r²SCAN's lattice constant (a = 3.078 Å). The film is one small, fully bonded network of about 2.3 g/cm³, which stands in for the glass. It has five N atoms near interface 1, but its band edges and permittivity are taken as the pure oxide's. Interface 1 has six Si–O and five Si–N bonds to the film, with one C adatom on three Si. Interface 2 has three C–Si and three C–O bonds to the film, with eight threefold N atoms in place of C. The cell is one of 48 networks that were annealed by switching bonds under a model of springs, with three H atoms on chosen sorts of site. The learned potential PET-MAD relaxed the lowest, and r²SCAN chose among eight for a low energy, a clean gap, a small field in the channel and a usual density. The cell was aged until 47 anneals and pushes with PET-MAD proposed nothing that r²SCAN put 0.01 eV lower. r²SCAN then relaxed its atoms and its period. A real interface has many local structures, and this is only one.", "method": "Plane-wave PAW DFT in our DFT code, with waves that fade out about a cutoff of 510 eV and end at 561, the one k-point (¼, ¼, ¼) and 0.01 eV of Gaussian smearing. A model of springs sketched routes for this step, with its possible partners and the sides from which they meet. PET-MAD and another learned potential followed those, and proposed 4 routes. The meta-GGA r²SCAN took a single point at each one's top, and relaxed the ends of each, with all atoms free in a fixed lattice. It ran a climbing-image nudged elastic band of five inner images on 2 of them, and the one with about the lowest top is given, with a preference for the named bonds and for low ends. The screened hybrid HSE06 then relaxed that route's ends and band again. The values in the double range-separated hybrid HISS are single points on HSE06's structures. A charge's periodic images are removed by this study's own solution of Komsa and Pasquarello's model for layered dielectrics. A band edge is the bulk's in the same functional, lined up by the potential in its layer. Every functional's start, top and end were solved with a search for lower electronic states. This is one step at one site of one model, and another mechanism can be lower. The energies have no vibrations, tunnelling or temperature.", "known_errors": "Against 10 measured activation energies of H₂'s reaction with dangling bonds and of the H's loss, with zero-point terms, HSE06 was 0.35 eV off on average (16% of their size). That missed our marks, but beat predicting no change between like cases. The others' mean misses were: HISS 0.36 eV (17%), r²SCAN 0.39 eV (18%). At the Si and Ge of a channel, its barriers counted from H₂ in the gas were on average 0.33 eV too low (21%), and its energies to free an H atom 0.48 eV too high (18%). Some of the measured barriers count from H₂ dissolved in the oxide, which could move that first error by 0.1 eV (6%) either way. Those are all in Si, SiGe, SiC or SiO₂, and no other material's, passivant's or step's energy was checked. In 162 cases drawn at random, a wider search from another seed found a top over 0.1 eV lower in r²SCAN for 11, by up to 1.05 eV (65% of its barrier). In 124 cases, VASP's r²SCAN barrier on the same structures differed by 0.01 eV on average (0.9%). A site alone was relaxed once from the clean stack's structure, with no search for lower forms. ", "notes": ["In HSE06 and r²SCAN the step between the relaxed ends differs from its name, as C152–C181 also forms.", "In HSE06 and r²SCAN H285 starts on C151 alone, and not midway in a bond.", "In HSE06 and r²SCAN the program warned that an end may lie above its minimum, which would make the barrier from it too low.", "In HSE06 the path from the start has to climb at least 2.01 eV out of a well past the top, which is more than its barrier. So no rate is given that way.", "In HSE06 the path passes a well of at least 2.01 eV, so it is more than one step, and only one of its tops was climbed.", "In HSE06 the path dips at least 2.01 eV under its end on that side of the top, so the barrier from that dip is higher.", "In r²SCAN the path from the start has to climb at least 2.18 eV out of a well past the top, which is more than its barrier. So no rate is given that way.", "In r²SCAN the path passes a well of at least 2.18 eV, so it is more than one step, and only one of its tops was climbed.", "In r²SCAN the path dips at least 2.15 eV under its end on that side of the top, so the barrier from that dip is higher."], "conventions": "The reaction energy is the end's less the start's. Each is this route's own local minimum, with the reactants or the products side by side, and their lowest form can lie well under it. Atoms keep their numbers in the clean stack, but for added ones and the site's own H, which follow those, and z runs across the layers. Each near atom is given in one periodic image, so a bond may cross the cell's edge. An IAO charge is an atom's charge in our DFT code's intrinsic atomic orbitals. This thin cell's gap is wider than the bulk's, so it can hold a carrier on atoms that it would leave in a thick layer.", "bonds_in_HSE06": {"broken": ["C151–H285", "C181–H284"], "formed": ["Si136–C151", "C152–C181", "H284–H285"]}, "barrier_eV": {"HSE06": 1.29, "HISS": 1.5, "r²SCAN": 1.23}, "reverse_barrier_eV": {"HSE06": 1.23, "HISS": 1.46, "r²SCAN": 1.27}, "reaction_energy_eV": {"HSE06": 0.06, "HISS": 0.05, "r²SCAN": -0.04}, "eV over the neutral dangling bond alone, H₂ in the gas and a hole at the valence edge of 4H-SiC": {"start": {"HSE06": -2.43, "HISS": -2.82, "r²SCAN": -1.9}, "top": {"HSE06": -1.14, "HISS": -1.32, "r²SCAN": -0.67}, "end": {"HSE06": -2.37, "HISS": -2.77, "r²SCAN": -1.94}}, "agreement_of_the_functionals": {"spread_of_the_barrier": "0.27 eV, or 21% of HSE06's barrier", "all_give_the_reaction_energy_one_sign": false}, "paths": {"HSE06": {"distance_along_it_angstrom": [0.0, 1.5, 3.81, 6.24, 7.77, 10.08, 11.15], "uncorrected_energy_eV": [0.0, 1.2, -2.03, -0.09, -0.08, -0.02, -0.03], "lengths_angstrom": {"Si136–C151": [3.16, 2.12, 1.97, 1.99, 1.99, 1.99, 1.99], "C151–H285": [1.11, 1.62, 3.66, 5.03, 4.62, 3.13, 3.37], "C152–C181": [2.31, 2.33, 2.45, 1.67, 1.67, 1.67, 1.66], "Si166–H285": [2.26, 1.61, 2.78, 4.07, 3.59, 2.71, 2.57], "C181–H284": [1.09, 1.09, 1.12, 2.49, 2.62, 2.67, 3.14], "H284–H285": [3.16, 2.26, 1.72, 0.74, 0.74, 0.75, 0.75]}}, "r²SCAN": {"distance_along_it_angstrom": [0.0, 1.46, 2.92, 3.82, 6.43, 9.07, 10.25], "uncorrected_energy_eV": [0.0, 1.14, -0.96, -2.27, -0.14, -0.09, -0.12], "lengths_angstrom": {"Si136–C151": [3.16, 2.13, 2.01, 1.96, 2.0, 2.0, 2.0], "C151–H285": [1.11, 1.64, 2.91, 3.2, 4.31, 3.33, 3.4], "C152–C181": [2.32, 2.33, 2.49, 2.52, 1.68, 1.68, 1.68], "Si166–H285": [2.26, 1.6, 2.34, 2.65, 3.38, 2.88, 2.6], "C181–H284": [1.09, 1.09, 1.1, 1.09, 2.96, 2.53, 3.15], "H284–H285": [3.16, 2.29, 1.68, 1.76, 0.74, 0.74, 0.74]}}}, "hydrogen's_vibrations_in_r²SCAN": {"moving_atoms_with_all_others_held": ["H284", "H285"], "harmonic_modes_per_cm": {"start": [906, 922, 953, 971, 2805, 2992], "top": ["1259i", 770, 896, 946, 1751, 2975], "end": [170, 237, 311, 396, 514, 4366]}, "zero_point_energy_to_add_eV": {"barrier": {"H": -0.137, "D": -0.097}, "reverse_barrier": {"H": 0.083, "D": 0.059}, "reaction_energy": {"H": -0.22, "D": -0.156}}}, "electrons_in_HSE06": {"gap of 4H-SiC, eV": 3.13, "start": {"iao_charges": {"H284": 0.19, "H285": 0.27, "C181": -0.8, "C151": -1.06, "Si166": 1.03}, "localised orbitals over the valence edge of 4H-SiC": [{"eV": 2.55, "spin": "both", "filling": 0.0, "largest_shares": {"Si136": 0.33, "C131": 0.05}}]}, "top": {"iao_charges": {"H284": 0.21, "H285": 0.23, "C181": -0.75, "C151": -0.97, "Si166": 1.04}, "localised orbitals over the valence edge of 4H-SiC": [{"eV": 2.65, "spin": "both", "filling": 0.0, "largest_shares": {"H285": 0.2, "Si178": 0.13, "C151": 0.1, "C181": 0.09}}]}, "end": {"iao_charges": {"H284": 0.0, "H285": 0.02, "C181": -0.67, "C151": -1.04, "Si166": 1.09}}}, "ends_in_HSE06": {"start": [{"atom": "H284", "bonds_angstrom": {"C181": 1.087}}, {"atom": "H285", "bonds_angstrom": {"C151": 1.11}}, {"atom": "C181", "bonds_angstrom": {"H284": 1.087, "Si166": 1.966, "Si178": 1.975, "Si168": 2.014}, "bond_angles_degrees": [83.2, 83.4, 83.6, 128.0, 130.1, 131.3]}, {"atom": "C151", "bonds_angstrom": {"H285": 1.11, "Si167": 1.874, "Si172": 1.893, "Si166": 1.898}, "bond_angles_degrees": [91.3, 92.3, 93.6, 116.2, 117.2, 126.1]}, {"atom": "Si166", "bonds_angstrom": {"C152": 1.84, "C151": 1.898, "C159": 1.933, "C181": 1.966}, "bond_angles_degrees": [74.8, 107.1, 109.1, 112.2, 120.2, 130.0]}], "end": [{"atom": "H284", "bonds_angstrom": {"H285": 0.746}}, {"atom": "H285", "bonds_angstrom": {"H284": 0.746}}, {"atom": "C181", "bonds_angstrom": {"C152": 1.665, "Si178": 1.886, "Si166": 1.888, "Si168": 1.908}, "bond_angles_degrees": [62.7, 63.8, 64.0, 101.1, 101.9, 102.0]}, {"atom": "C151", "bonds_angstrom": {"Si166": 1.866, "Si167": 1.881, "Si172": 1.918, "Si136": 1.994}, "bond_angles_degrees": [101.4, 106.5, 107.4, 112.0, 113.6, 114.7]}, {"atom": "Si166", "bonds_angstrom": {"C151": 1.866, "C159": 1.868, "C152": 1.888, "C181": 1.888}, "bond_angles_degrees": [52.3, 109.1, 111.4, 112.0, 123.1, 124.9]}]}, "near_atoms_in_HSE06_angstrom": {"start": {"H285": [0.1, -1.02, 0.47], "Si166": [-1.09, 0.37, -0.85], "C151": [0.14, -1.06, -0.64], "C181": [-0.72, 1.85, 0.39], "Si167": [1.96, -0.6, -0.67], "H284": [-0.75, 1.85, 1.47], "O237": [2.35, -0.51, 0.92], "Si168": [0.79, 2.24, -0.9], "C152": [-0.67, 1.8, -1.93], "C154": [2.26, 1.1, -1.39], "Si172": [-0.29, -2.91, -0.63], "C159": [-2.78, -0.34, -1.47], "N185": [-0.26, -3.29, 1.09], "Si136": [0.17, -1.11, -3.79], "Si178": [-1.79, 2.89, -0.91], "C162": [3.13, -1.88, -1.4], "Si180": [-3.27, -2.04, -0.84], "O251": [-3.47, -1.86, 0.79], "C165": [-1.97, -3.29, -1.4], "Si137": [-0.7, 1.84, -3.65], "O268": [-4.07, 0.68, 0.77], "O256": [-1.1, -0.9, 4.01], "Si175": [-4.1, 0.85, -0.87], "Si144": [-2.81, -0.34, -3.35], "C156": [0.97, -4.11, -1.4], "Si205": [-1.62, -3.9, 1.96], "O273": [-2.31, -2.96, 3.07], "O282": [-2.16, 3.89, 1.91], "Si211": [-0.81, 4.68, 2.41], "O234": [-0.26, 4.08, 3.83]}, "top, those over 0.1 Å from the start": {"H285": [0.0, 0.0, 0.0], "Si166": [-1.19, 0.34, -1.03], "C151": [0.18, -1.07, -1.2], "C181": [-0.6, 1.68, 0.4], "Si167": [1.98, -0.62, -0.78], "H284": [-0.62, 1.58, 1.48], "O237": [2.25, -0.53, 0.84], "N185": [-0.25, -3.19, 1.05], "Si136": [0.18, -1.1, -3.32]}, "end, those over 0.1 Å from the start": {"H285": [-1.25, -0.19, 1.59], "Si166": [-1.09, 0.19, -0.94], "C151": [0.19, -1.11, -1.31], "C181": [-0.69, 1.84, -0.11], "Si167": [1.93, -0.62, -0.79], "H284": [-0.9, -0.84, 1.5], "O237": [2.22, -0.53, 0.83], "Si168": [0.95, 2.28, -0.98], "C152": [-0.67, 1.83, -1.78], "N185": [-0.24, -3.2, 1.01], "Si136": [0.18, -1.12, -3.3], "Si178": [-1.91, 3.0, -0.96], "O256": [-1.16, -0.83, 4.13], "O273": [-2.24, -2.89, 3.04]}}, "other_routes_in_r²SCAN": ["Its top lies 0.16 eV over the given one's, and in it C181–H284 doesn't change as named and H284–H285 doesn't change as named."], "in_a_second_code_eV": {"about": "r²SCAN single points on the same structures, over the start and uncorrected.", "VASP 6.6.1": {"top": 1.13, "end": -0.14}, "our DFT code": {"top": 1.14, "end": -0.12}}, "run_times": ["r²SCAN relaxation in our DFT code (283 atoms): 42 s on 16 vCPUs (AMD EPYC).", "r²SCAN single point with a search for lower states in our DFT code, 5 runs (282 to 284 atoms): 96 to 234 s each on 16 vCPUs (AMD EPYC, Intel Xeon).", "searches for saddles and their ends with a learned potential, and not DFT (284 atoms): 103 s on one shared H100.", "r²SCAN single point in our DFT code, 4 runs (284 atoms): 37 to 113 s each on 16 vCPUs (AMD EPYC, AMD EPYC 9755, Intel Xeon).", "r²SCAN relaxation of a reaction's end in our DFT code, 11 runs (282 to 284 atoms): 67 to 233 s each on 16 vCPUs (AMD EPYC, Intel Xeon).", "search of the reaction's routes with the learned potential PET-MAD (284 atoms): 942 s on 16 vCPUs (Intel Xeon).", "r²SCAN elastic band in our DFT code, 2 runs (284 atoms): 887 to 1,752 s each on 16 vCPUs (Intel Xeon).", "HSE06 relaxation in our DFT code (283 atoms): 272 s on 16 vCPUs (AMD EPYC).", "HSE06 single point with a search for lower states in our DFT code, 4 runs (283 to 284 atoms): 31 to 34 s each on one H100.", "HSE06 relaxation of a reaction's end in our DFT code, 3 runs (282 to 284 atoms): 205 to 1,178 s each on 16 vCPUs (AMD EPYC, Intel Xeon).", "HSE06 elastic band in our DFT code (284 atoms): 2,935 s on 32 vCPUs (AMD EPYC).", "HSE06 single point with a search for lower states in our DFT code (282 atoms): 440 s on 32 vCPUs (AMD EPYC).", "HISS single point with a search for lower states in our DFT code, 3 runs (284 atoms): 46 to 47 s each on one H100.", "HISS single point with a search for lower states in our DFT code (283 atoms): 56 s on one H200.", "HISS single point with a search for lower states in our DFT code (282 atoms): 865 s on 32 vCPUs (Intel Xeon).", "r²SCAN displacements of hydrogen in our DFT code, 3 runs (284 atoms): 555 to 716 s each on 16 vCPUs (AMD EPYC 9755, Intel Xeon)."]}